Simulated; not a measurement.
{"formula": "AgIn2Ga2", "space_group": "Ibam", "property": "relaxed structure and formation energy", "method": {"name": "r²SCAN", "program": "dft", "known_error": "On alloys and other crystals with few anions or none in our tests, it missed measured formation enthalpies by 0.05 eV per atom and volumes by 1.5% on average. Its competing phases and elements may have used any of our builds. Put on one zero, their energies agreed within 0.13 meV per atom in nine of ten, but about one magnetic run in fifty ended in another state."}, "notes": ["The hull is built from a list of measured and predicted phases of these elements, in the same method. Most of those were relaxed by a learned potential and then loosely by DFT, which in a few left the potential's cell as it was.", "In our tests the cohesive energies of 22 transition metals missed by 0.4 eV per atom on average, and a compound carries its elements' errors in proportion.", "The states at the Fermi level are averaged over about 0.1 eV.", "The formation energy is relative to fcc Ag, tetragonal In and α-Ga.", "Our list of phases has no other structure of this formula, so none was compared."], "structure": {"cell": {"a": 6.537, "b": 11.583, "c": 5.837}, "sites": [["Ag", "4a", 0, 0, 0.25], ["In", "8j", 0.1779, 0.3729, 0], ["Ga", "8j", 0.2542, 0.1366, 0]], "relaxed_in": "r²SCAN", "before_relaxation": {"source": "a calculated one from the Alexandria database", "space_group": "Ibam", "cell": {"a": 6.565, "b": 12.08, "c": 5.728}, "sites": [["Ag", "4a", 0, 0, 0.25], ["In", "8j", 0.1511, 0.3923, 0], ["Ga", "8j", 0.2154, 0.1594, 0]]}}, "values": {"formation_energy_eV_per_atom": 0.046, "energy_above_hull_meV_per_atom": 86, "cohesive_energy_eV_per_atom": 2.62, "band_gap_eV": 0.0, "states_at_fermi_level_per_eV_per_atom": 0.34, "unenhanced_sommerfeld_coefficient_mJ_per_K2_per_mol_of_atoms": 0.79, "density_g_per_cm3": 7.17, "volume_Å3_per_atom": 22.1, "magnetic_order": "none", "dimensions_of_bonding": 3, "is_polar": false, "nearest_neighbours_Å": {"Ag–Ga": 2.72, "In–Ga": 2.77}, "neighbours": {"Ag": "4 Ga at 2.72 Å, 2 Ag at 2.92 Å and 4 In at 2.95 Å", "In": "5 Ga at 2.77 to 3.09 Å and 2 Ag at 2.95 Å", "Ga": "2 Ag at 2.72 Å and 5 In at 2.77 to 3.09 Å"}, "shortest_distances_of_other_pairs_Å": {"In–In": 3.73, "Ga–Ga": 3.93}, "lowest_mixture_of_other_formulas": [{"formula": "AgIn2", "space_group": "Fm-3m", "share_of_atoms": 0.6, "formation_energy_eV_per_atom": -0.066, "structure_is_by_analogy": true}, {"formula": "Ga", "share_of_atoms": 0.4}], "energy_above_that_mixture_meV_per_atom": 86}, "notes_on_the_results": {"notes": ["DFT reaches this structure both by itself and after a learned potential has taken the relaxation's first steps. No distortion of lower symmetry was looked for, except any that an order of spins or orbitals brings, so the crystal may be unstable against one.", "The AgIn₂ in the mixture lies 19 meV per atom below a measured form, which is in space group I4/mcm (COD 1509415).", "No lower state came from starting with parallel or opposed spins."]}, "run_times": {"relaxation_and_ground_state": ["The learned potential PET-MAD, first guess at the structure, which DFT may not use (10 atoms): 12 s on 4 vCPUs (AMD EPYC).", "r²SCAN single point, 9 runs (10 atoms): from 12 s (48 k-points, spin-polarised) to 28 s (147 k-points, spin-polarised, light settings) on 4 vCPUs (AMD EPYC), summing to 2.9 min.", "r²SCAN single point, 3 runs (spin-polarised, light settings): from 8 s (10 atoms, 147 k-points) to 18 s (20 atoms, 72 k-points) on 16 vCPUs (AMD EPYC), summing to 38 s.", "r²SCAN relaxation (10 atoms, 200 k-points, 4 steps): 9 s on 16 vCPUs (AMD EPYC).", "r²SCAN relaxation (10 atoms, 72 k-points, 7 steps): 26 s on 4 vCPUs (AMD EPYC).", "r²SCAN single point with band energies (10 atoms, 240 k-points, bands at 181 k-points): 16 s on 16 vCPUs (AMD EPYC).", "Together these used 31 vCPU-minutes."]}}